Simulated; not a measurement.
{"formula": "MoPd6Sn", "space_group": "P4/mmm", "property": "electric field gradients and quadrupole couplings", "method": {"name": "r²SCAN", "program": "our DFT code", "known_error": "In our tests on 74 crystals, none a known magnet or with a U, 83 quadrupole couplings lay typically 10% from the measured ones, but small ones can be far off, and in four salts with nearly degenerate d orbitals Fe's Mössbauer splittings were mostly 1.6 to 3 times too large."}, "notes": ["The gradients are for atoms at rest. Vzz is the tensor's principal value of largest size. A coupling is the size of eQVzz/h, for the isotope's tabulated quadrupole moment Q (Stone, IAEA, INDC(NDS)-0833, 2021). A site's number counts its element's sites in the structure's order.", "Spin–orbit coupling is left out, which can move the gradients at and beside Sn. In our tests it moved some heavy elements' by next to nothing, and Bi's in Bi₂Se₃ by over half.", "The gradients are those of the magnetic state, whose order, uneven filling of the orbitals or slight distortion can give a site a gradient or an asymmetry that the structure's symmetry forbids. Where it makes a site's atoms differ, the largest is given. An NQR line leaves out the hyperfine field of that order, which would split it.", "The remaining notes are on the crystal's structure and ground state.", "r²SCAN can give a metal moments that are too large, or that the real one lacks, and can choose the wrong order."], "caution": "Some of these results are doubtful; see the notes after them.", "values": {"sites": {"Mo": {"Vzz_1e21_V_per_m2": -1.25, "asymmetry": 0.0, "Vzz_axis": "along c", "isotope": "95Mo", "quadrupole_coupling_size_MHz": 0.666, "highest_NQR_line_MHz": 0.2}, "Pd1": {"Vzz_1e21_V_per_m2": -6.55, "asymmetry": 0.0, "isotope": "105Pd", "quadrupole_coupling_size_MHz": 104, "highest_NQR_line_MHz": 31.3}, "Pd2": {"Vzz_1e21_V_per_m2": -8.61, "asymmetry": 0.0, "isotope": "105Pd", "quadrupole_coupling_size_MHz": 137, "highest_NQR_line_MHz": 41.2}, "Pd3": {"Vzz_1e21_V_per_m2": -7.24, "asymmetry": 0.15, "isotope": "105Pd", "quadrupole_coupling_size_MHz": 116, "highest_NQR_line_MHz": 34.5}, "Sn": {"Vzz_1e21_V_per_m2": -0.81, "asymmetry": 0.0}}}, "structure": {"cell": {"a": 3.952, "c": 7.948}, "sites": [["Mo", "1a", 0, 0, 0], ["Pd", "1c", 0.5, 0.5, 0], ["Pd", "1d", 0.5, 0.5, 0.5], ["Pd", "4i", 0, 0.5, 0.2406], ["Sn", "1b", 0, 0, 0.5]], "relaxed_in": "r²SCAN", "starting_structure": "a calculated one from the Alexandria database"}, "ground_state": {"method": "r²SCAN", "program": "our DFT code", "energy_above_hull_meV_per_atom": 66, "magnetic_order": "ferromagnetic"}, "notes_on_the_results": {"notes": ["By Löwdin's projections, Mo's d orbitals hold 5.05 electrons, and dxy + dx²−y² − (dxz + dyz)/2 − dz² is −0.01, with z along the axis of Vzz. These counts move charge from anions to cations, so they compare only between sites with like neighbours, and to about 0.03 electron. A positive imbalance makes Vzz more positive, but uneven p orbitals, which aren't counted, often outweigh it.", "The gradient at Pd1, Pd2 and Pd3 is what is left of large parts that cancel. In our repeats of gradients over 0.3 × 10²¹ V/m² that passed our other checks, our DFT code's and VASP's sizes differed by over a quarter at 3 of 36 sites of Pd and 12 of 55 of Pt.", "At Pd1, Pd2, Pd3 and Sn, a coarser mesh of k-points may change the gradient by up to a quarter, or by 0.04 × 10²¹ V/m² where it is small."]}, "run_times": {"this_property": ["Our DFT code, r²SCAN single point with electric field gradients, 2 runs (8 atoms, spin-polarised): 39 s (1,536 k-points) and 96 s (3,150 k-points) on 16 vCPUs.", "Our DFT code, r²SCAN single point (8 atoms, 784 k-points, spin-polarised): 2.8 min on 4 vCPUs (Intel Xeon).", "Together these used 47 vCPU-minutes."]}}